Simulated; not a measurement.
{"formula": "CuFeS2", "space_group": "I-42d", "property": "a calculation that gave no result", "of": "each d shell's own U and V, and the gap and moments with them", "method": {"name": "linear response for U and V in r²SCAN, starting from the crystal as relaxed in r²SCAN", "program": "dft", "settings": {"element": "Fe"}, "in_general": "U, the repulsion within a d shell, and V, that with the ligands' p shells, come from their occupations' response to shifted levels, self-consistently in r²SCAN, on the ground state's structure and magnetic order. A U belongs to its functional and orbitals, here the 2+ ions'. Gaps missed measured ones by 0.4 eV on average in chlorides, bromides and chalcogenides, and 1 in oxides. MnF₂'s is over 3 eV too narrow. The DFT code calculates the states, their responses and each U and V. Our own scripts take means, gaps and orbitals' shares from its outputs, and the middle of any V that it gives only as a range."}, "notes": ["Its times may leave out other runs that it had begun."], "structure": {"cell": {"a": 5.262, "c": 10.398}, "sites": [["Cu", "4a", 0, 0, 0], ["Fe", "4b", 0, 0, 0.5], ["S", "8d", 0.2548, 0.25, 0.125]], "relaxed_in": "r²SCAN", "starting_structure": "a measured one from the Crystallography Open Database"}, "notes_on_the_results": {"notes": ["The linear response did not settle on one U and V."]}, "run_times": {"this_calculation": ["r²SCAN+U+V self-consistent Hubbard parameters by finite-difference linear response in the cell and a supercell, with ground states and bands, with its SCF unconverged (64 atoms, 2×2×2 k-mesh, spin-polarised): 53 s on 32 vCPUs (AMD EPYC)."]}}